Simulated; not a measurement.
{"formula": "TiCoPtAl", "space_group": "F-43m", "property": "relaxed structure and formation energy", "method": {"name": "r²SCAN", "program": "dft", "known_error": "On magnetic metals in our tests, it missed measured formation enthalpies by 0.08 eV per atom and volumes by 2% on average. Its competing phases and elements may have used any of our builds. Put on one zero, their energies agreed within 0.13 meV per atom in nine of ten, but about one magnetic run in fifty ended in another state."}, "notes": ["A learned potential took the relaxation's first steps, and DFT finished it. No distortion of lower symmetry was looked for, except any that an order of spins or orbitals brings, so the crystal may be unstable against one.", "The values with spin–orbit coupling rest on a further run, with no atom moved and the spins started along c. All the others leave it out.", "The hull is built from a list of measured and predicted phases of these elements, in the same method. Most of those were relaxed by a learned potential and then loosely by DFT, which in a few left the potential's cell as it was.", "In our tests the cohesive energies of 22 transition metals missed by 0.4 eV per atom on average, and a compound carries its elements' errors in proportion.", "The states at the Fermi level are averaged over about 0.1 eV.", "The formation energy is relative to ω-Ti (lower in r²SCAN than its usual form), ferromagnetic fcc Co (lower in r²SCAN than its usual form), fcc Pt and fcc Al.", "Our list of phases has no other structure of this formula, so none was compared.", "r²SCAN puts the magnetic metals Cr, Fe and Co too low in energy beside many of their compounds, so one that has been made can seem unstable, most of all where that element is among its competing phases. In our tests, the formation energies of CoSb, Co₂P, Zr₂Co, HfCo₂, FeGe, FeSi and Cr₃Si lay about 0.1 to 0.2 eV per atom above measured ones, but those of Pt's alloys with Cr or Fe (CrPt₃, FePt, FePt₃ and Fe₃Pt) lay about as far below.", "r²SCAN can give a metal moments that are too large, or that the real one lacks, and can choose the wrong order."], "caution": "Some of these results are doubtful; see the notes after them.", "structure": {"cell": {"a": 6.067}, "sites": [["Ti", "4a", 0, 0, 0], ["Co", "4c", 0.25, 0.25, 0.25], ["Pt", "4d", 0.75, 0.75, 0.75], ["Al", "4b", 0.5, 0.5, 0.5]], "relaxed_in": "r²SCAN", "before_relaxation": {"source": "a calculated one from the Alexandria database", "space_group": "I-4m2", "cell": {"a": 3.959, "c": 7.064}, "sites": [["Ti", "2a", 0, 0, 0], ["Co", "2c", 0, 0.5, 0.25], ["Pt", "2d", 0, 0.5, 0.75], ["Al", "2b", 0, 0, 0.5]]}}, "values": {"formation_energy_eV_per_atom": -0.875, "energy_above_hull_meV_per_atom": 0, "cohesive_energy_eV_per_atom": 5.55, "band_gap_eV": 0.0, "states_at_fermi_level_per_eV_per_atom": 0.19, "unenhanced_sommerfeld_coefficient_mJ_per_K2_per_mol_of_atoms": 0.44, "density_g_per_cm3": 9.78, "volume_Å3_per_atom": 13.96, "magnetic_order": "ferromagnetic", "kind_of_order_is_decided_in_this_method": false, "net_moment_μB_per_formula_unit": 2.0, "formation_energy_with_spin_orbit_eV_per_atom": -0.873, "band_gap_with_spin_orbit_eV": 0.0, "states_at_fermi_level_with_spin_orbit_per_eV_per_atom": 0.18, "dimensions_of_bonding": 3, "is_polar": false, "nearest_neighbours_Å": {"Co–Al": 2.63, "Ti–Co": 2.63, "Ti–Pt": 2.63}, "neighbours": {"Ti": "4 Co at 2.63 Å, 4 Pt at 2.63 Å and 6 Al at 3.03 Å", "Co": "4 Al at 2.63 Å, 4 Ti at 2.63 Å and 6 Pt at 3.03 Å", "Pt": "4 Ti at 2.63 Å, 4 Al at 2.63 Å and 6 Co at 3.03 Å", "Al": "4 Co at 2.63 Å, 4 Pt at 2.63 Å and 6 Ti at 3.03 Å"}, "lowest_mixture_of_other_formulas": [{"formula": "Co2TiAl", "space_group": "Fm-3m", "share_of_atoms": 0.5, "formation_energy_eV_per_atom": -0.604, "structure_is_from": "the Materials Project"}, {"formula": "PtAl", "space_group": "P2_13", "share_of_atoms": 0.25, "formation_energy_eV_per_atom": -1.11, "structure_is_from": "the Materials Project"}, {"formula": "TiPt", "space_group": "P2_1/m", "share_of_atoms": 0.25, "formation_energy_eV_per_atom": -1.005, "structure_is_by_analogy": true}], "energy_above_that_mixture_meV_per_atom": -44}, "notes_on_the_results": {"notes": ["The crystal's relaxation moved far from the starting structure.", "The crystal's relaxation began in space group I-4m2 with 4 atoms in the primitive cell, and ended within 0.03 Å of the higher symmetry of space group F-43m.", "The magnetic order is undecided, since the lowest states are too close to rank with confidence.", "The gap depends on the order: in r²SCAN and on the same k-points, another state, with opposed spins and no net moment, has a gap of 0.22 eV.", "It has no gap, as the valence and conduction bands overlap, by at least 0.44 eV.", "With spin–orbit coupling it has no gap, as the valence and conduction bands, of both spins together, overlap by at least 0.39 eV. Without it there is none, as they overlap by at least 0.44 eV. The two overlaps come from different k-points, so a change in them needn't all be the coupling's."]}, "run_times": {"relaxation_and_ground_state": ["The learned potential PET-OMat, first guess at the structure, which DFT may not use (4 atoms): 12 s on 4 vCPUs (AMD EPYC).", "r²SCAN single point, 10 runs: from 8 s (4 atoms, 8×8×8 k-mesh, light settings) to 37 s (8 atoms, 300 k-points, spin-polarised, light settings) on 4 vCPUs (Intel Xeon), summing to 3.5 min.", "r²SCAN single point, 3 runs (16 atoms, spin-polarised): from 35 s (128 k-points, light settings) to 2.3 min (1,024 k-points) on 16 vCPUs (Intel Xeon), summing to 3.6 min.", "r²SCAN relaxation, 2 runs (4 atoms, spin-polarised): 23 s (9×9×9 k-mesh, 4 steps) and 44 s (800 k-points, 7 steps) on 4 vCPUs (Intel Xeon).", "r²SCAN relaxation, 5 runs (spin-polarised): from 11 s (8 atoms, 192 k-points, 7 steps) to 72 s (8 atoms, 2,048 k-points, 3 steps) on 16 vCPUs, summing to 3.1 min.", "r²SCAN single point with band energies, 2 runs (4 atoms, 16×16×16 k-mesh, spin-polarised): 31 s (bands at 307 k-points) and 36 s (bands at 1,065 k-points) on 16 vCPUs (Intel Xeon).", "r²SCAN single point with band energies, 2 runs (4 atoms, 16×16×16 k-mesh, spin-polarised): 49 s (bands at 3 k-points) and 52 s (bands at 24 k-points) on 4 vCPUs (Intel Xeon).", "r²SCAN single point with density of states (4 atoms, 14×14×14 k-mesh, spin-polarised): 53 s on 4 vCPUs (Intel Xeon).", "r²SCAN+SOC single point with density of states (4 atoms, 14×14×14 k-mesh): 89 s on 16 vCPUs (Intel Xeon).", "r²SCAN+SOC single point with band energies (4 atoms, 14×14×14 k-mesh, bands at 15 k-points): 35 s on 16 vCPUs (AMD EPYC).", "Together these used 3.1 vCPU-hours."]}}